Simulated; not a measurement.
{"title": "Pd dissolved in hexagonal VN", "series": ["Guests in hexagonal VN, between the sites", "Guests in hexagonal VN, on the N site", "Guests in hexagonal VN, on the V site", "Pd in conducting nitrides, between the sites", "Pd in conducting nitrides, on a metal's site", "Pd in conducting nitrides, on a non-metal's site"], "method": "Plane-wave PAW DFT in our DFT code, in a neutral periodic cell of the ideal crystal, of fixed size, at 0 K, with no zero-point energy or spin–orbit coupling. The learned potential PET-OMat-S 1.0 proposed starting structures, and gives none of the values. r²SCAN relaxed them with quicker settings: a 2×2×2 k-mesh, a smearing of 0.2 eV, coarser grids, larger cores for a host's late metals, and plane waves that fade out around 390 eV. r²SCAN's energies are single points at those structures, on a 6×6×6 mesh (interpolated from a coarser one) with that cutoff at 510 eV and a search for lower electronic and magnetic states, and are extrapolated from a smearing of 0.1 eV to none. PBEsol, RPBE and optB86b-vdW gave single points on the coarse mesh, with spin only where r²SCAN has moments and with those structures stretched to each one's own lattice, and take r²SCAN's correction for the mesh.", "definitions": "A solution energy is that of putting one guest atom in the crystal, and is positive where that costs energy. The guest comes from face-centred cubic Pd. A removed host atom goes to a reservoir at either of two limits. Each is where the host meets that pure element (body-centred cubic V; N₂ gas) or, if that comes first, where the other element's vacancies cost nothing. Each method has its own limits, which are named as in r²SCAN. These are outer bounds, which ignore antisites, the host's other compounds and any that the guest would form. A relaxation volume is by how much the defect would swell the crystal at a fixed shape (which the bulk modulus also assumes), from the cell's pressure. The strain energy is roughly what that swelling would take off the solution energy, and hasn't been taken off. A route's highest saddle includes the making of any vacancy, and so is its activation energy in equilibrium, along its easiest direction. Routes and sites that aren't listed aren't compared, and may be lower.", "known_errors": "These solution energies haven't been checked against measurements. Interstitials' barriers in compounds haven't been checked against measurements. In compounds, activation energies were on average 51% off the measured ones, and 9 of 10 were too high. That misses our mark for the values. In tests, a final mesh 1.6 times as dense moved 9 solution energies by 0.03 eV on average (0.9% of their size, and 0.06 eV at most). Cells of twice the size moved 15 solution energies by 0.05 eV on average (1.4% of their size, and 0.19 eV at most). VASP in our DFT code's place moved 9 solution energies by 0.01 eV on average (0.3% of their size, and 0.03 eV at most).", "doubts": ["Some of these results are doubtful; see the notes after them."], "host": {"name": "hexagonal VN", "structure": "WC type", "space_group": "P-6m2 (187)", "r²SCAN lattice constants, Å": [2.728, 2.728, 2.633], "r²SCAN bulk modulus, GPa": 359, "supercell": "128 sites, at least 10.53 Å from their images", "formation energy, eV per atom": {"r²SCAN": -1.35, "PBEsol": -1.38, "RPBE": -0.97, "optB86b-vdW": -1.37}, "r²SCAN mean Bader charges, e": {"V": 1.49, "N": -1.49}, "r²SCAN chemical potentials, in eV from the pure elements'": {"V-rich": {"V": 0.0, "N": -2.71}, "N-rich": {"V": -2.71, "N": 0.0}}}, "sites": {"on the V site": {"solution energy, eV": {"against pure V": {"r²SCAN": 5.67, "PBEsol": 5.4, "RPBE": 5.18, "optB86b-vdW": 5.41}, "V-rich": {"r²SCAN": 5.67, "PBEsol": 5.4, "RPBE": 5.18, "optB86b-vdW": 5.41}, "N-rich": {"r²SCAN": 2.96, "PBEsol": 2.64, "RPBE": 3.24, "optB86b-vdW": 2.67}}, "agreement": "r²SCAN, PBEsol, RPBE and optB86b-vdW put its value against pure V from 5.18 to 5.67 eV, a spread of 9% of r²SCAN's value.", "in r²SCAN": {"guest's nearest atoms' distances, Å": {"N": [2.2, 2.21, 2.21, 2.21, 2.21, 2.21], "V": [2.61, 2.62, 2.73, 2.73, 2.73, 2.73, 2.73, 2.73]}, "guest's Bader charge, e": 0.3, "guest's Bader volume, Å³": 12.5, "guest's moment, μB": 0.0, "relaxation volume, Å³": 4.7, "those distances in the perfect crystal, Å": {"N": [2.05, 2.05, 2.05, 2.05, 2.05, 2.05], "V": [2.63, 2.63]}, "guest's distance from the site, Å": 0.01, "largest move of a host atom, Å": 0.16, "strain energy of the fixed cell, eV": 0.02, "atoms around the guest (x y z from it, Å)": "N 1.47 -0.85 1.41; N 1.47 -0.85 -1.41; N -1.48 -0.85 1.41; N 0.00 1.71 1.41; N -0.01 1.71 -1.41; N -1.48 -0.85 -1.41; V -0.01 0.00 2.61; V -0.01 0.00 -2.62; V 2.73 -0.03 0.00; V 1.39 -2.35 0.00; V 1.34 2.38 0.00; V -1.39 -2.35 0.00; V -1.35 2.38 0.00; V -2.73 -0.02 0.00; N 2.72 1.57 1.31; N 0.00 -3.14 1.31; N 2.72 1.57 -1.31; N 0.00 -3.14 -1.31; N -2.73 1.57 1.31; N -2.73 1.57 -1.31"}}, "on the N site": {"solution energy, eV": {"against pure N": {"r²SCAN": 9.91, "PBEsol": 10.0, "RPBE": 8.83, "optB86b-vdW": 9.75}, "V-rich": {"r²SCAN": 7.2, "PBEsol": 7.24, "RPBE": 6.89, "optB86b-vdW": 7.02}, "N-rich": {"r²SCAN": 9.91, "PBEsol": 10.0, "RPBE": 8.83, "optB86b-vdW": 9.75}}, "agreement": "r²SCAN, PBEsol, RPBE and optB86b-vdW put its value against pure N from 8.83 to 10.00 eV, a spread of 12% of r²SCAN's value.", "in r²SCAN": {"guest's nearest atoms' distances, Å": {"V": [2.21, 2.21, 2.21, 2.34, 2.34, 2.34], "N": [2.42, 2.77, 2.77, 2.77, 2.78, 2.78, 2.78, 2.86]}, "guest's Bader charge, e": -0.62, "guest's Bader volume, Å³": 13.7, "guest's moment, μB": 0.0, "relaxation volume, Å³": 15.0, "those distances in the perfect crystal, Å": {"V": [2.05, 2.05, 2.05, 2.05, 2.05, 2.05], "N": [2.63, 2.63]}, "guest's distance from the site, Å": 0.22, "largest move of a host atom, Å": 0.3, "strain energy of the fixed cell, eV": 0.23, "atoms around the guest (x y z from it, Å)": "V 1.60 0.93 -1.20; V 0.00 -1.85 -1.20; V -1.60 0.93 -1.20; V 0.00 -1.69 1.62; V 1.46 0.85 1.62; V -1.46 0.85 1.62; N 0.00 0.00 -2.42; N 1.36 -2.41 0.22; N 2.76 0.03 0.22; N -1.36 -2.41 0.22; N 1.40 2.38 0.22; N -2.77 0.03 0.22; N -1.41 2.38 0.22; N 0.00 0.00 2.86; V 2.73 -1.58 -1.09; V -2.73 -1.58 -1.09; V 0.00 3.16 -1.09"}}, "added, as an interstitial": {"solution energy, eV": {"r²SCAN": 13.3, "PBEsol": 13.2, "RPBE": 12.49, "optB86b-vdW": 12.94}, "agreement": "r²SCAN, PBEsol, RPBE and optB86b-vdW put it from 12.49 to 13.30 eV, a spread of 6% of r²SCAN's value.", "in r²SCAN": {"form": "The guest is on a site of V, 0.45 Å from its centre. An atom of V (2.1 Å from the guest) lies off the sites, 1.7 Å from an atom of N.", "guest's nearest atoms' distances, Å": {"N": [1.96, 2.13, 2.17, 2.22], "V": [2.14, 2.42, 2.46, 2.53]}, "guest's Bader charge, e": 0.17, "guest's Bader volume, Å³": 12.1, "guest's moment, μB": 0.0, "relaxation volume, Å³": 23.1, "atoms around the guest (x y z from it, Å)": "N 1.28 -0.82 1.24; N 1.12 -0.73 -1.65; V -1.62 0.57 -1.28; N -0.37 1.82 1.13; N -1.83 -0.68 1.06; V -0.34 0.11 2.40; V 2.45 0.08 -0.25; V 1.08 -2.27 -0.25; N -0.34 1.91 -1.68; V 0.99 2.52 -0.25; N -1.77 -1.00 -1.90; V -1.74 -2.24 -0.28; V -0.25 0.11 -2.99; N 2.37 1.69 1.07; V -1.77 2.63 -0.21; N -0.35 -3.02 1.05; N 2.37 1.69 -1.57; V -3.36 0.22 -0.11; V 2.43 0.11 2.42; N -0.34 -3.06 -1.58; V 1.04 -2.29 2.41", "strain energy of the fixed cell, eV": 0.55}}}, "compared": {"V-rich": {"lowest of these sites": {"r²SCAN": "V site", "PBEsol": "V site", "RPBE": "V site", "optB86b-vdW": "V site"}, "each route's highest saddle over the guest on its lowest site, eV": {"as an interstitial": {"r²SCAN": 8.69, "PBEsol": 8.91, "RPBE": 8.29, "optB86b-vdW": 8.6}, "by V vacancies": {"r²SCAN": 6.94, "PBEsol": 7.22, "RPBE": 6.17, "optB86b-vdW": 7.03}, "by N vacancies": {"r²SCAN": 5.23, "PBEsol": 5.24, "RPBE": 4.85, "optB86b-vdW": 5.02}}, "lowest of these routes": {"r²SCAN": "by N vacancies", "PBEsol": "by N vacancies", "RPBE": "by N vacancies", "optB86b-vdW": "by N vacancies"}}, "N-rich": {"lowest of these sites": {"r²SCAN": "V site", "PBEsol": "V site", "RPBE": "V site", "optB86b-vdW": "V site"}, "each route's highest saddle over the guest on its lowest site, eV": {"as an interstitial": {"r²SCAN": 11.4, "PBEsol": 11.67, "RPBE": 10.24, "optB86b-vdW": 11.34}, "by V vacancies": {"r²SCAN": 4.23, "PBEsol": 4.46, "RPBE": 4.23, "optB86b-vdW": 4.3}, "by N vacancies": {"r²SCAN": 13.36, "PBEsol": 13.51, "RPBE": 10.69, "optB86b-vdW": 13.22}}, "lowest of these routes": {"r²SCAN": "by V vacancies", "PBEsol": "by V vacancies", "RPBE": "by V vacancies", "optB86b-vdW": "by V vacancies"}}}, "notes_on_the_results": {"doubts": ["The route by V vacancies has doubts, which its own record lists.", "The route by N vacancies has doubts, which its own record lists."]}, "run_times": ["r²SCAN relaxation of the perfect supercell, in our DFT code (128 atoms): 50 s on 16 vCPUs (AMD EPYC).", "r²SCAN single points at the full cutoff, on the fine mesh with a search for lower electronic states, and on the coarse mesh, in our DFT code (128 atoms): 379 s on 32 vCPUs (AMD EPYC).", "single points in PBEsol, RPBE, optB86b-vdW, in our DFT code (128 atoms): 97 s on 8 vCPUs (AMD EPYC).", "relaxations of a reference crystal or molecule in each functional, in our DFT code, 8 runs (1 to 2 atoms): 8 to 26 s each on 8 vCPUs (AMD EPYC, Intel Xeon).", "a search for single sites' forms with the learned potential PET-OMat-S 1.0, which only proposes structures, 2 runs (128 atoms): 72 to 81 s each on 4 vCPUs (AMD EPYC).", "r²SCAN relaxations of one site, in our DFT code, 2 runs (128 atoms): 82 to 111 s each on 8 vCPUs (AMD EPYC 9755).", "r²SCAN single points at the full cutoff, on the fine mesh with a search for lower electronic states, and on the coarse mesh, in our DFT code, 6 runs (128 to 129 atoms): 37 to 49 s each on one H100.", "single points in PBEsol, RPBE, optB86b-vdW, in our DFT code, 3 runs (128 to 129 atoms): 10 to 26 s each on one H100.", "a search for forms and paths with the learned potential PET-OMat-S 1.0, which only proposes structures (129 atoms): 2,412 s on 8 vCPUs (AMD EPYC).", "a stretch of the search for the lowest path, which is many r²SCAN relaxations and elastic bands, in our DFT code (129 atoms): 440 s on one H100."]}